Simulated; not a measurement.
{"formula": "Sc2Pd5In", "space_group": "Pbam", "property": "electric field gradients and quadrupole couplings", "method": {"name": "r²SCAN", "program": "our DFT code", "known_error": "In our tests on 74 crystals, 83 quadrupole couplings of various elements lay typically 10% from the measured ones, and within 25% four times in five, though small ones can be far off."}, "notes": ["The gradients are for atoms at rest. Vzz is the tensor's principal value of largest size. A coupling is the size of eQVzz/h, for the isotope's tabulated quadrupole moment Q (Stone, IAEA, INDC(NDS)-0833, 2021). A site's number counts its element's sites in the structure's order.", "Spin–orbit coupling is left out, which can move the gradients at and beside In. In our tests it moved some heavy elements' by next to nothing, and Bi's in Bi₂Se₃ by over half."], "caution": "Some of these results are doubtful; see the notes after them.", "values": {"sites": {"Sc": {"Vzz_1e21_V_per_m2": -0.41, "asymmetry": 0.89, "isotope": "45Sc", "quadrupole_coupling_size_MHz": 2.16, "highest_NQR_line_MHz": 0.424}, "Pd1": {"Vzz_1e21_V_per_m2": -7.29, "asymmetry": 0.25, "isotope": "105Pd", "quadrupole_coupling_size_MHz": 116, "highest_NQR_line_MHz": 34.5}, "Pd2": {"Vzz_1e21_V_per_m2": -5.59, "asymmetry": 0.64, "isotope": "105Pd", "quadrupole_coupling_size_MHz": 89.2, "highest_NQR_line_MHz": 25.1}, "Pd3": {"Vzz_1e21_V_per_m2": -6.96, "asymmetry": 0.54, "isotope": "105Pd", "quadrupole_coupling_size_MHz": 111, "highest_NQR_line_MHz": 31.7}, "In": {"Vzz_1e21_V_per_m2": 3.35, "asymmetry": 0.77, "Vzz_axis": "at 55° to its shortest bond (to Pd)", "isotope": "115In", "quadrupole_coupling_size_MHz": 62.5, "highest_NQR_line_MHz": 9.9}}}, "structure": {"cell": {"a": 5.698, "b": 11.177, "c": 4.155}, "sites": [["Sc", "4g", 0.1912, 0.1411, 0], ["Pd", "2b", 0, 0, 0.5], ["Pd", "4g", 0.2104, 0.3836, 0], ["Pd", "4h", 0.0533, 0.7499, 0.5], ["In", "2d", 0, 0.5, 0.5]], "relaxed_in": "r²SCAN", "starting_structure": "a calculated one from the Alexandria database"}, "ground_state": {"method": "r²SCAN", "program": "our DFT code", "energy_above_hull_meV_per_atom": 19, "magnetic_order": "none"}, "notes_on_the_results": {"notes": ["By Löwdin's projections, In's p orbital along the axis of Vzz holds 0.83 electrons, and the two across it 0.89 each on average. These counts move charge from anions to cations, so they compare only between sites with like neighbours, and to about 0.03 electron. In our tests an imbalance of under 0.2 electron followed the gradient poorly.", "The gradient at Pd1, Pd2 and Pd3 is what is left of large parts that cancel. In our repeats of gradients over 0.3 × 10²¹ V/m² that passed our other checks, our DFT code's and VASP's sizes differed by over a quarter at 3 of 36 sites of Pd and 12 of 55 of Pt.", "At Sc, Pd1, Pd2 and Pd3, a coarser mesh of k-points may change the gradient by up to a quarter, or by 0.04 × 10²¹ V/m² where it is small.", "Where the asymmetry is near 1, Vzz's sign and axis say little."]}, "run_times": {"this_property": ["Our DFT code, r²SCAN single point with electric field gradients, 2 runs (16 atoms): 15 s (378 k-points) and 39 s (704 k-points) on 16 vCPUs.", "Our DFT code, r²SCAN single point (16 atoms, 378 k-points): 24 s on 16 vCPUs (AMD EPYC).", "Together these used 21 vCPU-minutes."]}}